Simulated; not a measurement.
{"formula": "La2Ag4ZnAl3", "space_group": "P-4m2", "property": "electric field gradients and quadrupole couplings", "method": {"name": "r²SCAN", "program": "dft", "known_error": "In our tests on 74 crystals, 83 quadrupole couplings of various elements lay typically 10% from the measured ones, and within 25% four times in five, though small ones can be far off."}, "notes": ["The gradients are for atoms at rest. Vzz is the tensor's principal value of largest size. A coupling is the size of eQVzz/h, for the isotope's tabulated quadrupole moment Q (Stone, IAEA, INDC(NDS)-0833, 2021). A site's number counts its element's sites in the structure's order."], "caution": "Some of these results are doubtful; see the notes after them.", "values": {"sites": {"La": {"Vzz_1e21_V_per_m2": 5.68, "asymmetry": 0.3, "isotope": "139La", "quadrupole_coupling_size_MHz": 28.3, "highest_NQR_line_MHz": 6.0}, "Ag1": {"Vzz_1e21_V_per_m2": -1.86, "asymmetry": 0.0}, "Ag2": {"Vzz_1e21_V_per_m2": -1.95, "asymmetry": 0.0}, "Ag3": {"Vzz_1e21_V_per_m2": -3.39, "asymmetry": 0.59}, "Zn": {"Vzz_1e21_V_per_m2": 1.3, "asymmetry": 0.0, "isotope": "67Zn", "quadrupole_coupling_size_MHz": 3.85, "highest_NQR_line_MHz": 1.15}, "Al1": {"Vzz_1e21_V_per_m2": -0.87, "asymmetry": 0.0, "Vzz_axis": "along c", "isotope": "27Al", "quadrupole_coupling_size_MHz": 3.09, "highest_NQR_line_MHz": 0.926}, "Al2": {"Vzz_1e21_V_per_m2": 0.28, "asymmetry": 0.31, "Vzz_axis": "along c (towards a neighbouring Ag)", "isotope": "27Al", "quadrupole_coupling_size_MHz": 0.983, "highest_NQR_line_MHz": 0.289}}}, "structure": {"cell": {"a": 4.504, "c": 10.509}, "sites": [["La", "2g", 0, 0.5, 0.251], ["Ag", "1a", 0, 0, 0], ["Ag", "1b", 0.5, 0.5, 0], ["Ag", "2g", 0, 0.5, 0.6273], ["Zn", "1c", 0.5, 0.5, 0.5], ["Al", "1d", 0, 0, 0.5], ["Al", "2g", 0, 0.5, 0.8696]], "relaxed_in": "r²SCAN", "starting_structure": "a calculated one from the Alexandria database"}, "ground_state": {"method": "r²SCAN", "program": "dft", "energy_above_hull_meV_per_atom": 51, "magnetic_order": "none"}, "notes_on_the_results": {"notes": ["At Al2, a coarser mesh of k-points changes the gradient by 5%.", "By Löwdin's projections, Al1's p orbital along the axis of Vzz holds 0.90 electrons, and the two across it 0.95 each on average; Al2's p orbital along the axis of Vzz holds 0.86 electrons, and the two across it 0.89 each on average. These counts move charge from anions to cations, so they compare only between sites with like neighbours, and to about 0.03 electron. In our tests an imbalance of under 0.2 electron followed the gradient poorly.", "At La, Ag1, Ag2, Ag3 and Zn, a coarser mesh of k-points may change the gradient by up to a quarter, or by 0.04 × 10²¹ V/m² where it is small."]}, "run_times": {"this_property": ["r²SCAN single point with electric field gradients (10 atoms, 1,960 k-points): 28 s on 16 vCPUs (AMD EPYC).", "r²SCAN single point with electric field gradients (10 atoms, 864 k-points): 53 s on 4 vCPUs (AMD EPYC).", "r²SCAN single point (10 atoms, 432 k-points): 40 s on 4 vCPUs (AMD EPYC).", "Together these used 14 vCPU-minutes."]}}